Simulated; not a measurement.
{"series": "The ions of WHₙCl3, in the gas", "what_changes": "the number of H ligands, n", "about": "These values are gathered from the members' own records, and the series may have further members that aren't given here. A pair of members is compared in the methods that have both. The methods disagree on it if two put it in opposite orders, each by more than any stated margin, and it's otherwise too close to tell if one is within that margin. Signs are counted likewise. A percentage is null where the mean size is within the margin. Agreement between methods doesn't show that they're right.", "quantities": [{"quantity": "the vertical ionisation energy, in eV", "methods_and_checks": ["Single points in PySCF, in a triple-zeta basis with diffuse functions (quadruple zeta for CCSD(T)), on ωB97X-D3(BJ) structures, with a shared spin–orbit shift and, unless the value is vertical, zero-point energy. A member may never have been made. The check that follows covers only the members that are marked as within it. On 24 measured vertical ionisation energies of transition metals' compounds (d⁰ and d¹⁰ halides and oxides, metallocenes and two carbonyls), ωB97M-V is off by a mean of 0.22 eV (2.3%), which passes the limit of 5% that was set beforehand, as do its trends."], "members": [{"member": "WCl3", "ωB97M-V": 8.54, "PBE0-D3(BJ)": 8.47, "r²SCAN-D4": 8.28, "B2GP-PLYP-D3(BJ)": 8.34, "CCSD(T)": 8.43}, {"member": "WHCl3", "ωB97M-V": 8.54, "PBE0-D3(BJ)": 8.44, "r²SCAN-D4": 8.28, "B2GP-PLYP-D3(BJ)": 8.3, "CCSD(T)": 8.4}, {"member": "WH2Cl3", "note": "WH2Cl3 keeps 1 imaginary mode, of up to 92i cm⁻¹, which pushing the atoms that way didn't remove.", "ωB97M-V": 8.55, "PBE0-D3(BJ)": 8.42, "r²SCAN-D4": 8.25, "B2GP-PLYP-D3(BJ)": 8.28, "CCSD(T)": 8.38}], "agreement": {"margin": 0.05, "all methods": {"on_each_member's_sign": {"agree": 3, "disagree": 0}, "on_each_pair's_order": {"agree": 0, "disagree": 0, "too_close_to_tell": 3}}, "PBE0-D3(BJ) against ωB97M-V": {"on_each_member's_sign": {"agree": 3, "disagree": 0}, "on_each_pair's_order": {"agree": 0, "disagree": 0, "too_close_to_tell": 3}, "mean_difference": -0.1, "mean_absolute_difference_as_percent_of_the_mean_size": 1.2, "mean_absolute_difference_in_changes_between_members_as_percent_of_their_mean_size": null}, "r²SCAN-D4 against ωB97M-V": {"on_each_member's_sign": {"agree": 3, "disagree": 0}, "on_each_pair's_order": {"agree": 0, "disagree": 0, "too_close_to_tell": 3}, "mean_difference": -0.273, "mean_absolute_difference_as_percent_of_the_mean_size": 3.2, "mean_absolute_difference_in_changes_between_members_as_percent_of_their_mean_size": null}, "B2GP-PLYP-D3(BJ) against ωB97M-V": {"on_each_member's_sign": {"agree": 3, "disagree": 0}, "on_each_pair's_order": {"agree": 0, "disagree": 0, "too_close_to_tell": 3}, "mean_difference": -0.237, "mean_absolute_difference_as_percent_of_the_mean_size": 2.8, "mean_absolute_difference_in_changes_between_members_as_percent_of_their_mean_size": null}, "CCSD(T) against ωB97M-V": {"on_each_member's_sign": {"agree": 3, "disagree": 0}, "on_each_pair's_order": {"agree": 0, "disagree": 0, "too_close_to_tell": 3}, "mean_difference": -0.14, "mean_absolute_difference_as_percent_of_the_mean_size": 1.6, "mean_absolute_difference_in_changes_between_members_as_percent_of_their_mean_size": null}}}, {"quantity": "the adiabatic ionisation energy, in eV", "methods_and_checks": ["Single points in PySCF, in a triple-zeta basis with diffuse functions (quadruple zeta for CCSD(T)), on ωB97X-D3(BJ) structures, with a shared spin–orbit shift and, unless the value is vertical, zero-point energy. A member may never have been made. Each ion has the lowest form that any start reached. Other isomers weren't searched for, and may lie lower. The check that follows covers only the members that are marked as within it. On 23 measured adiabatic ionisation energies of transition metals' compounds (small oxides, carbonyls, Cp compounds and three monofluorides), ωB97M-V is off by a mean of 0.22 eV (2.9%), which passes the limit of 5% that was set beforehand, as do its trends."], "members": [{"member": "WCl3", "note": "The singlet of WCl3⁺ lies too close to its triplet to be sure of its spin.", "ωB97M-V": 8.31, "PBE0-D3(BJ)": 8.22, "r²SCAN-D4": 8.07, "B2GP-PLYP-D3(BJ)": 8.13, "CCSD(T)": 8.25}, {"member": "WHCl3", "ωB97M-V": 8.32, "PBE0-D3(BJ)": 8.21, "r²SCAN-D4": 8.09, "B2GP-PLYP-D3(BJ)": 8.11, "CCSD(T)": 8.23}, {"member": "WH2Cl3", "note": "WH2Cl3 keeps 1 imaginary mode, of up to 92i cm⁻¹, which pushing the atoms that way didn't remove.", "ωB97M-V": 8.33, "PBE0-D3(BJ)": 8.2, "r²SCAN-D4": 8.07, "B2GP-PLYP-D3(BJ)": 8.11, "CCSD(T)": 8.23}], "agreement": {"margin": 0.05, "all methods": {"on_each_member's_sign": {"agree": 3, "disagree": 0}, "on_each_pair's_order": {"agree": 0, "disagree": 0, "too_close_to_tell": 3}}, "PBE0-D3(BJ) against ωB97M-V": {"on_each_member's_sign": {"agree": 3, "disagree": 0}, "on_each_pair's_order": {"agree": 0, "disagree": 0, "too_close_to_tell": 3}, "mean_difference": -0.11, "mean_absolute_difference_as_percent_of_the_mean_size": 1.3, "mean_absolute_difference_in_changes_between_members_as_percent_of_their_mean_size": null}, "r²SCAN-D4 against ωB97M-V": {"on_each_member's_sign": {"agree": 3, "disagree": 0}, "on_each_pair's_order": {"agree": 0, "disagree": 0, "too_close_to_tell": 3}, "mean_difference": -0.243, "mean_absolute_difference_as_percent_of_the_mean_size": 2.9, "mean_absolute_difference_in_changes_between_members_as_percent_of_their_mean_size": null}, "B2GP-PLYP-D3(BJ) against ωB97M-V": {"on_each_member's_sign": {"agree": 3, "disagree": 0}, "on_each_pair's_order": {"agree": 0, "disagree": 0, "too_close_to_tell": 3}, "mean_difference": -0.203, "mean_absolute_difference_as_percent_of_the_mean_size": 2.4, "mean_absolute_difference_in_changes_between_members_as_percent_of_their_mean_size": null}, "CCSD(T) against ωB97M-V": {"on_each_member's_sign": {"agree": 3, "disagree": 0}, "on_each_pair's_order": {"agree": 0, "disagree": 0, "too_close_to_tell": 3}, "mean_difference": -0.0833, "mean_absolute_difference_as_percent_of_the_mean_size": 1.0, "mean_absolute_difference_in_changes_between_members_as_percent_of_their_mean_size": null}}}, {"quantity": "the adiabatic electron affinity, in eV", "methods_and_checks": ["Single points in PySCF, in a triple-zeta basis with diffuse functions (quadruple zeta for CCSD(T)), on ωB97X-D3(BJ) structures, with a shared spin–orbit shift and, unless the value is vertical, zero-point energy. A member may never have been made. Each ion has the lowest form that any start reached. Other isomers weren't searched for, and may lie lower. The check that follows covers only the members that are marked as within it. On 36 measured adiabatic electron affinities of transition metals' compounds (mostly oxides and carbonyls, with only two halides), ωB97M-V is off by a mean of 0.20 eV (9.8%), which passes the limit of 12% that was set beforehand, as do its trends."], "members": [{"member": "WCl3", "ωB97M-V": 1.84, "PBE0-D3(BJ)": 1.79, "r²SCAN-D4": 1.73, "B2GP-PLYP-D3(BJ)": 1.74, "CCSD(T)": 1.85}, {"member": "WHCl3", "ωB97M-V": 1.94, "PBE0-D3(BJ)": 1.82, "r²SCAN-D4": 1.73, "B2GP-PLYP-D3(BJ)": 1.78, "CCSD(T)": 1.9}, {"member": "WH2Cl3", "note": "WH2Cl3 keeps 1 imaginary mode, of up to 92i cm⁻¹, which pushing the atoms that way didn't remove.", "ωB97M-V": 2.38, "PBE0-D3(BJ)": 2.2, "r²SCAN-D4": 2.15, "B2GP-PLYP-D3(BJ)": 2.19, "CCSD(T)": 2.29}], "agreement": {"margin": 0.05, "all methods": {"on_each_member's_sign": {"agree": 3, "disagree": 0}, "on_each_pair's_order": {"agree": 2, "disagree": 0, "too_close_to_tell": 1}}, "PBE0-D3(BJ) against ωB97M-V": {"on_each_member's_sign": {"agree": 3, "disagree": 0}, "on_each_pair's_order": {"agree": 2, "disagree": 0, "too_close_to_tell": 1}, "mean_difference": -0.117, "mean_absolute_difference_as_percent_of_the_mean_size": 5.7, "mean_absolute_difference_in_changes_between_members_as_percent_of_their_mean_size": 24.1}, "r²SCAN-D4 against ωB97M-V": {"on_each_member's_sign": {"agree": 3, "disagree": 0}, "on_each_pair's_order": {"agree": 2, "disagree": 0, "too_close_to_tell": 1}, "mean_difference": -0.183, "mean_absolute_difference_as_percent_of_the_mean_size": 8.9, "mean_absolute_difference_in_changes_between_members_as_percent_of_their_mean_size": 22.2}, "B2GP-PLYP-D3(BJ) against ωB97M-V": {"on_each_member's_sign": {"agree": 3, "disagree": 0}, "on_each_pair's_order": {"agree": 2, "disagree": 0, "too_close_to_tell": 1}, "mean_difference": -0.15, "mean_absolute_difference_as_percent_of_the_mean_size": 7.3, "mean_absolute_difference_in_changes_between_members_as_percent_of_their_mean_size": 16.7}, "CCSD(T) against ωB97M-V": {"on_each_member's_sign": {"agree": 3, "disagree": 0}, "on_each_pair's_order": {"agree": 2, "disagree": 0, "too_close_to_tell": 1}, "mean_difference": -0.04, "mean_absolute_difference_as_percent_of_the_mean_size": 2.3, "mean_absolute_difference_in_changes_between_members_as_percent_of_their_mean_size": 18.5}}}, {"quantity": "the peak of the total cross section for ionisation by electrons, in Å²", "methods_and_checks": ["The binary-encounter-Bethe (BEB) model, on PySCF's Hartree–Fock orbitals with its threshold moved to DFT's ionisation energy, or on G₀W₀'s levels from ωB97X-D3(BJ). Both have core potentials beyond Ne. On 1 measured peak cross section of a transition metal's compound, BEB on Hartree–Fock's levels is off by 0.30 Å² (2.0%), but that is too few to judge."], "members": [{"member": "WCl3", "BEB on Hartree–Fock's levels": 13.7, "BEB on G₀W₀'s levels": 15.6}, {"member": "WHCl3", "BEB on Hartree–Fock's levels": 13.9, "BEB on G₀W₀'s levels": 15.8}, {"member": "WH2Cl3", "note": "WH2Cl3 keeps 1 imaginary mode, of up to 92i cm⁻¹, which pushing the atoms that way didn't remove.", "BEB on Hartree–Fock's levels": 14.1, "BEB on G₀W₀'s levels": 16.3}], "agreement": {"BEB on G₀W₀'s levels against BEB on Hartree–Fock's levels": {"on_each_member's_sign": {"agree": 3, "disagree": 0}, "on_each_pair's_order": {"agree": 3, "disagree": 0}, "mean_difference": 2.0, "mean_absolute_difference_as_percent_of_the_mean_size": 14.4, "mean_absolute_difference_in_changes_between_members_as_percent_of_their_mean_size": 75.0}}}, {"quantity": "the mean static electronic polarisability, in Å³", "methods_and_checks": ["ωB97M-V without its VV10 term, in PySCF, with all electrons in x2c-TZVPPall and diffuse functions. The polarisability is the electronic part alone, from the dipole in small static fields. The check that follows covers only the members that are marked as within it. On 16 measured polarisabilities (of hydrides, halides, three metallocenes and OsO4), ωB97M-V is off by a mean of 0.31 Å³ (3.6%), which passes the limit of 6% that was set beforehand, as do its trends."], "members": [{"member": "WCl3", "ωB97M-V": 12.3}, {"member": "WHCl3", "ωB97M-V": 12.7}, {"member": "WH2Cl3", "note": "WH2Cl3 keeps 1 imaginary mode, of up to 92i cm⁻¹, which pushing the atoms that way didn't remove.", "ωB97M-V": 13.1}]}]}